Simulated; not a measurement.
{"formula": "Pt0.65Mo0.35Se2", "space_group": "P-3m1", "property": "random alloy", "of": {"alloy": "Pt1-xMoxSe2", "x": 0.35}, "method": {"name": "r²SCAN+rVV10 on a special quasirandom cell of 60 atoms, at 0 K and without the entropy of mixing; the gap is HSE06's without spin–orbit coupling, from that cell's highest filled level to its lowest empty one", "program": "The DFT code, and icet 4.0 for the arrangement", "known_error": "In our one test on a magnet of a 4d or 5d metal HSE06's gap was about 2 eV wider than the measured one, and in 44 magnetic insulators of 3d metals it missed by 0.7 eV on average."}, "notes": ["The gap is that of one small arrangement, whose outermost levels may lie on a few atoms, so it can differ in a larger cell.", "Without a U, r²SCAN's gap in a compound with moments on an open d shell can be several times too narrow, or missing.", "HSE06 can hold up the moments of an open d shell, and open a false gap in a compound that is really a metal, or make a real gap far too wide.", "r²SCAN+rVV10 can choose the wrong magnetic order for an end member, or give one to a crystal that really has none.", "Spin–orbit coupling is left out, which may narrow the gap.", "The distances are means over each shared site's 6 nearest atoms.", "The formation energy is relative to bcc Mo, fcc Pt and trigonal Se."], "caution": "Some of these results are doubtful; see the notes after them.", "values": {"band_gap_eV": 0.48, "mixing_energy_meV_per_atom": 27.3, "interaction_parameter_eV_per_shared_site": 0.36, "formation_energy_eV_per_atom": -0.435, "net_spin_moment_μB_per_atom": 0.0, "mean_sizes_of_spin_moments_in_atomic_spheres_μB": {"Mo": 0.38}, "density_g_per_cm3": 8.04, "volume_Å3_per_atom": 21.92, "volume_above_vegards_law_percent": 3.6, "mean_nearest_neighbour_distances_Å": {"Pt–Se": 2.52, "Mo–Se": 2.57}}, "structure": {"cell": {"a": 3.59, "c": 5.89}, "sites": [[{"Pt": 0.65, "Mo": 0.35}, "1a", 0, 0, 0], ["Se", "2d", "1/3", "2/3", 0.2424]], "relaxed_in": "r²SCAN+rVV10", "starting_structure": "one between the relaxed PtSe2 and MoSe2, both begun in the structure of PtSe2, which is a measured one from the Crystallography Open Database"}, "ground_state": {"method": "r²SCAN+rVV10", "program": "dft", "energy_above_hull_meV_per_atom": 116}, "notes_on_the_results": {"notes": ["Those differ slightly, which adds to the error of any difference between the runs, and can by itself fail a check.", "MoSe2 keeps this space group, but differs much from PtSe2 in its atoms' places or its cell's shape, and the mixing energy and Vegard's law are taken from that form.", "By a learned potential, MoSe2 would distort in this structure and gain 105 meV per atom. Its energy and volume leave that out, while the alloy's cell was free to distort, so the mixing energy may be too low, and the departure from Vegard's law may be the distortion's.", "Among measured and predicted phases the hull is of PtSe2 (P-3m1) and MoSe2 (R3m), and lies 89 meV per atom below those end members.", "The cell's spins were started in the antiferromagnetic order that was found for MoSe2. No other start was tried, so a lower state may exist, and a real alloy's spins may be disordered. The mixing energy is taken from each end member's own lowest state, which for PtSe2 has no moments.", "Of its spins, 1 of the 4 on Mo ended reversed.", "Two Mo atoms in the cell lie only 2.92 Å apart, against 3.57 for the nearest two of Pt, so its values may be those of bonded pairs.", "The structure is the supercell's average, in PtSe2's symmetry, and the atoms lie up to 0.52 Å from its sites. A learned potential took the relaxation's first steps, and DFT finished it."]}, "run_times": {"this_property": ["r²SCAN+rVV10 single point, 4 runs (3 atoms): from 4 s (700 k-points, light settings) to 6 s (700 k-points, spin-polarised, light settings) on 4 vCPUs, summing to 21 s.", "r²SCAN+rVV10 relaxation, 3 runs (3 atoms): from 8 s (288 k-points, 8 steps) to 38 s (3,888 k-points, 6 steps) on 4 vCPUs (Intel Xeon), summing to 65 s.", "r²SCAN+rVV10 single point with band energies, 3 runs (3 atoms, 864 k-points): from 6 s (bands at 14 k-points) to 18 s (bands at 1,251 k-points) on 4 vCPUs, summing to 34 s.", "r²SCAN+rVV10 single point with density of states (3 atoms, 2,673 k-points): 13 s on 4 vCPUs (Intel Xeon 6975P-C).", "r²SCAN+rVV10+SOC single point with density of states (3 atoms, 2,673 k-points): 25 s on 4 vCPUs (Intel Xeon 6975P-C).", "r²SCAN+rVV10+SOC single point with band energies (3 atoms, 2,673 k-points, bands at 11 k-points): 55 s on 4 vCPUs (Intel Xeon Platinum 8259CL).", "The learned potential PET-MAD, first guess at the structure, which DFT may not use (3 atoms): 15 s on 4 vCPUs (AMD EPYC).", "r²SCAN+rVV10 single point, 11 runs: from 6 s (3 atoms, 576 k-points, spin-polarised, light settings) to 13 s (6 atoms, 243 k-points, spin-polarised, light settings) on 4 vCPUs (Intel Xeon), summing to 1.7 min.", "r²SCAN+rVV10 single point, 5 runs (spin-polarised): from 3 s (6 atoms, 288 k-points, light settings) to 18 min (60 atoms, 80 k-points) on 16 vCPUs, summing to 19 min.", "r²SCAN+rVV10 relaxation, 5 runs (3 atoms): from 9 s (288 k-points, 5 steps) to 19 s (288 k-points, spin-polarised, 8 steps) on 4 vCPUs (Intel Xeon), summing to 71 s.", "r²SCAN+rVV10 relaxation, 4 runs: from 9 s (3 atoms, 726 k-points, spin-polarised, 7 steps) to 34 s (6 atoms, 2,000 k-points, spin-polarised, 6 steps) on 16 vCPUs, summing to 68 s.", "r²SCAN+rVV10 single point with band energies, 4 runs (spin-polarised): from 59 s (6 atoms, 2,000 k-points, bands at 452 k-points) to 40 min (60 atoms, 80 k-points, bands at 96 k-points) on 16 vCPUs (Intel Xeon), summing to 70 min.", "The learned potential PET-OMat, relaxations of the shaken end members, with the choice of their supercell (60 atoms): 2.7 min on 4 vCPUs (AMD EPYC).", "icet and the learned potential PET-OMat, search for a special quasirandom structure, and its relaxation to start DFT from (60 atoms): 1.8 min on 4 vCPUs (AMD EPYC).", "r²SCAN+rVV10 relaxation, unconverged (60 atoms, 36 k-points, spin-polarised, 6 steps): 8.0 h on 16 vCPUs (Intel Xeon).", "r²SCAN+rVV10 relaxation (60 atoms, 36 k-points, spin-polarised, 6 steps): 4.7 h on 16 vCPUs (Intel Xeon).", "HSE06 single point with band energies, 2 runs (60 atoms, 4 k-points, bands at 3 k-points, spin-polarised): 9.5 to 9.7 min each on 32 vCPUs (Intel Xeon).", "PBEsol+U single point, 8 runs (60 atoms, 4 k-points, spin-polarised): 37 s to 2.5 min each on 16 vCPUs, summing to 12 min.", "PBEsol+U search for the lowest filling of the orbitals (60 atoms, 4 k-points, spin-polarised, light settings): 7.2 min on 16 vCPUs (Intel Xeon).", "Together these used 244 vCPU-hours.", "Of these, the runs added for a random alloy's supercell (methods run: r²SCAN+rVV10, a learned potential, HSE06, PBEsol+U) used 243 vCPU-hours.", "A calculation may also rest on runs that weren't added for it.", "Its runs, timed or not, include those on its pure end members."]}}